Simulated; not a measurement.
{"film": "amorphous In–Ga–Zn oxide (In:Ga:Zn = 1:1:2)", "defect": "one added H", "method": "Plane-wave PAW DFT in VASP 6.6.1, with the potentials In_d, Ga_d_GW, Zn, O and H, at 450 eV, in a periodic amorphous cell of about 72 metal atoms, made self-consistent at the one k-point (¼, ¼, ¼). Each run begins with a rough one in PBEsol, which in a charged cell gives a BRMIX warning, as it starts from neutral atoms. Every run is a single point at a structure that r²SCAN relaxed in our DFT code, in a cell that a learned potential had quenched. A defect's structure is a minimum from a search about one site. It needn't be the lowest there, nor its charge the stable one. The cell has one defect for about 100 O, and a uniform background cancels any charge. Its O are matched to the perfect film's by the least movement, which also names any vacant site, and a distance from the defect is from the nearest of that site and its H. r²SCAN and LAK are meta-GGAs, and HSE06 is a screened hybrid. A quadrupole coupling, as NMR sees it, is C_Q = eQV_zz/h, where V_zz is the largest principal value in size of the electric field gradient at the nucleus, with the atoms at rest and no spin. η is that tensor's asymmetry, from 0 to 1, and near 1 the sign of C_Q means little. Q is 2.85783 for ²H, −25.58 for ¹⁷O, 772 for ¹¹⁵In, 107 for ⁷¹Ga and 122 for ⁶⁷Zn, in mb (Pyykkö, Mol. Phys. 116, 1328, 2018), the last good to 8%. The cores are frozen, so their polarisation is left out. The atoms described are any H, any hydroxyl's O, the nearest metal to any H on metal and, where electrons are trapped, the nearby metal or pair of metals whose spheres gain most s electrons in r²SCAN. Beside an H, those must also match the metals that hold the electrons in our DFT code. If that leaves no O or no metal, the most changed one is added, which is that within 4 Å whose 1s level the defect moves most, up or down. In, Ga and Zn count as bonded to O within 2.65, 2.35 and 2.5 Å, and to H within 2.45, 2.2 and 2.25, and H to O within 1.3.", "film's_making": "The film is modelled by 8 cubic, periodic and stoichiometric cells of 162 atoms, with no surface and no hydrogen of their own. A learned potential cooled each from a melt, at 30 K/ps from 1,900 to 700 K, at no pressure. Most compositions were cooled more slowly, but those like this one then tend to crystallise. r²SCAN relaxed the cells to zero pressure, though a cube keeps a shear stress of about 1 GPa, and aged them: it put a vacancy (neutral, and +2) or a proton at each O, or a hydride beside each metal atom, relaxed, undid that and relaxed again, and kept any form that was over 0.04 eV lower with no O–O or metal–metal bond. A wider search can still find lower ones. A sputtered or ALD film isn't made so, and its structure may differ.", "known_errors": "Against PySCF's r²SCAN with all electrons in 11 small molecules, the gradients at In, Ga and Zn were on average 10 to 12% too small with the usual potentials, and 2 to 4% with semicore ones, which free the next s and p shells. With either they were about 4% too small at O, and 3% too large at H. In four cells of amorphous InGaZnO₄, semicore potentials raised In's by 10%, Ga's by 9% and Zn's by 4%. No value here is corrected for that. In five defects' cells with the usual potentials, a cutoff of 600 eV or four k-points moved an element's in r²SCAN by under 1% on average. No larger cell was tried, and no second code has repeated a film.", "lab_check": "Against seven measured couplings of Zn, Ga and O in crystalline oxides and hydroxides, r²SCAN's median miss was 20%, which misses our bar of 15%, LAK's 20% and HSE06's 18%. r²SCAN's were 20 to 26% too small at three Ga, 43% at the one Zn, and up to 17% too large at three O. With semicore potentials, which we tried afterwards, its median miss was 18%. We found none at In or H, or in a film.", "series": "Quadrupole couplings: added H atoms in amorphous In–Ga–Zn oxide (In:Ga:Zn = 1:1:2)", "cell": {"name": "cell 5, site 118", "atoms_with_no_defect": "In18 Ga18 Zn36 O90", "side_Å": 12.83, "film's_density_g/cm³": 5.67}, "charge": "−1", "hydrogen_is": "a hydroxyl", "atoms_within_4_Å_of_the_defect_or_described_below,_by_their_numbers_in_this_cell,_xyz_in_Å": "H 162: 0.00 0.00 0.00; O 142: -0.23 0.86 0.37; Ga 22: -0.83 0.78 2.17; O 160: 1.72 1.07 -1.87; Zn 51: -1.21 2.35 -0.84; O 123: -1.87 -1.97 0.78; O 117: 0.43 -2.74 -0.59; In 8: 1.85 2.19 -0.01; O 161: 2.53 0.75 1.29; Ga 20: -1.40 -2.53 -0.91; O 118: -0.37 -0.70 3.08; Zn 55: 0.14 1.61 -2.85; O 102: -1.96 -1.40 -2.27; O 111: -0.02 2.35 2.75; Zn 58: 2.16 -2.53 -1.43; O 116: 0.36 3.52 -0.79; In 0: -0.63 -2.63 2.43; O 125: -2.74 0.72 2.31; O 153: -1.91 3.05 0.82; In 2: -2.89 0.72 -2.36; Zn 41: -3.21 -1.27 1.91", "about_this_form": ["A wider search in r²SCAN has since found a lower form at this site and charge.", "Its H is bonded as at charge +1, and metals nearby trap the two further electrons. Except in Ga-rich films with no In, such forms nearly always lie over their site's form at +1 in HSE06, even with the Fermi level at the conduction edge.", "The film doesn't go back once this defect is undone, so its changes include a lasting rearrangement."], "nuclei": [{"nucleus": "²H of atom 162", "is": "a hydroxyl's H", "neighbours_(and_how_many_O_each_metal_has)": "nearest O at 0.966 and 2.76 Å; its O has Ga at 1.89 Å (4 O), Zn at 2.16 Å (3 O), In at 2.50 Å (6 O)", "C_Q_MHz": {"r²SCAN": 0.3, "LAK": 0.301, "HSE06": 0.301}, "η": {"r²SCAN": 0.05, "LAK": 0.05, "HSE06": 0.05}}, {"nucleus": "¹⁷O of atom 142", "is": "a hydroxyl's O", "neighbours_(and_how_many_O_each_metal_has)": "Ga at 1.89 Å (4 O), Zn at 2.16 Å (3 O), In at 2.50 Å (6 O); H at 0.966 Å", "from_the_defect_Å": 0.97, "in_the_perfect_film": "Zn at 1.91 Å (4 O), Zn at 1.92 Å (4 O), In at 2.02 Å (6 O)", "moved_from_there_Å": 2.74, "in_the_perfect_film_in_r²SCAN": {"C_Q_MHz": 5.02, "η": 0.41}, "C_Q_MHz": {"r²SCAN": -6.63, "LAK": -6.87, "HSE06": -6.64}, "η": {"r²SCAN": 0.8, "LAK": 0.74, "HSE06": 0.83}}, {"nucleus": "⁶⁷Zn of atom 51", "is": "a metal with a share of the trapped electrons", "neighbours": "O at 1.94, 1.96 and 2.16 Å; nearest metal Zn at 2.53 Å", "from_the_defect_Å": 2.77, "in_the_perfect_film": "O at 1.91, 1.93, 2.00 and 2.03 Å; nearest metal In at 3.02 Å", "moved_from_there_Å": 1.19, "s_electrons_gained_in_r²SCAN": 0.09, "in_the_perfect_film_in_r²SCAN": {"C_Q_MHz": 17.8, "η": 0.15}, "C_Q_MHz": {"r²SCAN": 22.0, "LAK": 22.9, "HSE06": 23.3}, "η": {"r²SCAN": 0.72, "LAK": 0.76, "HSE06": 0.76}}], "other_atoms_within_4_Å": {"columns": "the atom (and its neighbours), its distance from the defect in Å, C_Q in MHz in the perfect film in r²SCAN, the same here in r²SCAN, LAK and HSE06, and η here in r²SCAN", "rows": ["Ga 22 (4 O) 2.45 -24.1 -16.1 -16.1 -16.8 0.35", "O 160 (InZn2) 2.76 3.78 3.30 2.99 3.48 0.41", "O 123 (InGaZn) 2.83 5.44 4.98 4.56 5.19 0.71", "O 117 (InGaZn) 2.84 4.50 4.30 3.94 4.51 0.72", "In 8 (6 O, was 5 O) 2.87 -174 -203 -202 -214 0.04", "O 161 (InGaZn) 2.94 5.41 5.47 5.10 5.65 0.45", "Ga 20 (4 O) 3.03 14.8 -12.9 -13.0 -13.7 0.77", "O 118 (InGaZn) 3.18 4.12 3.98 3.75 4.07 0.80", "Zn 55 (3 O, was 4 O) 3.28 -20.5 21.9 21.7 22.3 0.44", "O 102 (In2Ga) 3.30 5.73 5.47 5.07 5.76 0.63", "O 111 (Ga2Zn) 3.62 4.11 3.90 3.72 4.03 0.32", "Zn 58 (4 O) 3.63 26.9 26.5 27.0 27.1 0.83", "O 116 (In2Zn2) 3.63 -3.41 3.18 2.97 3.33 0.35", "In 0 (5 O) 3.63 390 369 364 389 0.33", "O 125 (In2GaZn) 3.65 -2.17 1.55 1.54 1.53 0.88", "O 153 (InGaZn) 3.69 5.34 -5.30 -5.04 -5.42 0.96", "In 2 (5 O, was 6 O) 3.80 -288 -243 -253 -261 0.43", "Zn 41 (4 O) 3.94 -29.4 -29.0 -29.4 -30.4 0.66"]}, "run_times": ["r²SCAN ground state, with core levels and field gradients, in VASP, 2 runs (162 to 163 atoms): 559 to 1,077 s each on 16 vCPUs (AMD EPYC).", "LAK ground state, with core levels and field gradients, in VASP (163 atoms): 771 s on 16 vCPUs (AMD EPYC).", "HSE06 ground state, with core levels and field gradients, in VASP (163 atoms): 3,894 s on 16 vCPUs (AMD EPYC)."]}